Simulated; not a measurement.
{"subject": "A step of wet etching: the Ta–O bond of TaO(OH)₂–OTaO(OH)₂, attacked in water by HF₂⁻, with 4 further water molecules", "context": "The cluster is a free molecule that stands for one site of Ta₂O₅, with no lattice to hold it. A metal starts with at most four neighbours here, fewer than it has in many solids, and so may react far more easily than its film. Its levels include its uptake of water, which is taken to be fast, so they aren't like for like with a nonmetal's. It can take up only the case's own few waters, which it shares with any second metal, so it may still have too few. The etchant is met in buffered and dilute HF. Clusters and etchants are crossed systematically, so this needn't be a workable etch, and one step's rate isn't a film's etch rate.", "cluster_smiles": "[O]=[Ta]([OH])([OH])[O:2][Ta:1](=[O])([OH])[OH]", "etchant_smiles": "[F-:3].F", "numbered_atoms": "1 is the centre, 2 leaves it, and 3 or an atom like it attacks. Protons on N, O, S and halogens are free to move, so the names are of the starting forms.", "total_charge": -1, "method": {"search": "A learned potential (OrbMol-v2), with a correction for the solvent that we fitted to DFT, searched at random for the complexes, intermediates and saddles, with protons passing directly or by way of the other molecules. It kept only paths on which the named etchant breaks the named bond, though a water may bind the centre too, and which leave the cluster's other bonds whole. So an attack by another of the molecules, on another bond or on a capping group may be faster. It also left out structures with a further bridge to a metal, which can be much lower. Most of that search ran on a quicker network that we taught to copy the potential, which then refined the lowest. A second search tried more of the waters on each metal, and other ways of sharing them and their protons, at the minima and saddles of the likelier paths, and a third did so again at those that then seemed to decide the barrier. DFT converged those that seemed clearly lower, and ωB97M-V chose among them. B3LYP-D4 binds each of a metal's ligands about 10 kJ/mol more weakly than ωB97M-V. That, and its liking for H₃O⁺, were then allowed for in choosing those forms, the paths and the side wells. All structures are closed shells, so no path by way of radicals, or of the solid's own electrons and holes, was searched.", "structures_and_vibrations": "B3LYP-D4 in PySCF, in a C-PCM continuum of water with SMD's radii (but at least 2 Å for metals), then converged the lowest candidates, followed each saddle downhill to both its ends by relaxations in short steps, and gave the vibrations, by differences of its forces. Its basis is def2-SVP on H to F, and def2-TZVP on heavier atoms without the main groups' f functions, with diffuse functions on N, chalcogens and halogens. Every structure, vibration and energy here is from DFT or beyond. ", "energies": "Final energies are single points by PySCF, in the def2-TZVPD basis with density fitting, in SMD's continuum of water at 25 °C, with SMD18's radii for Br and I and at least 2 Å for each metal. Elements past Kr have def2's scalar-relativistic core potentials, and there is no other relativity, no spin–orbit coupling and no counterpoise correction. The second continuum is C-PCM, with 1.2 times the van der Waals radii (1.32 Å for H, and at least 2.4 Å for metals) and no surface tensions. The values in a vacuum are on the same structures. There most ions with two or more negative charges don't bind their last electrons, which only the basis holds in. CCSD(T) is a composite estimate of its basis limit in a vacuum, with ωB97M-V's solvation energy added: Hartree–Fock in quadruple zeta, MP2's correlation extrapolated from triple and quadruple zeta (both by PySCF), and Psi4's DLPNO-CCSD(T) less its local MP2 in triple zeta, with its normal cut-offs, but for a tight one on pairs and looser ones on triples. The bases are jun-cc-pV(n+d)Z for H, B to F and Al to Cl, cc-pwCVnZ for the d block, and aug-cc-pwCVnZ less its highest diffuse shell for the heavier p block, with core potentials from Cu on. The d block's outer cores and the heavier p block's d shells are correlated, and other cores are frozen. On 14 small reactions of ours, the local approximation was 0.014 eV (0.6% of their mean size) from canonical CCSD(T) on average, and at most 0.04 eV (3%), and bound every complex a little too weakly.", "charges_and_bond_orders": "Charges, Wiberg's bond orders (both in intrinsic atomic orbitals) and frontier levels are ωB97M-V's in SMD. Atoms are numbered by their lines in that point's own structure, and angles are in degrees.", "free_energies": "A free energy adds to each method's energy the zero-point and thermal terms of a rigid rotor and harmonic oscillator, with Grimme's free-rotor entropy for soft modes, at 1 mol/L. Each state is the lowest arrangement that was found for it, with no symmetry number or entropy of conformers, so values are for one bond. Changes of conformer and of hydrogen bonds, the moves of protons away from an intermediate's centre or within the reactants' and products' complexes, and a metal's uptake of water are all taken to be fast.", "barriers_and_rates": "The barrier is the largest rise in free energy along the path, from the separate reactants, their complex, or any intermediate that is reached before that rise's top. B3LYP-D4, with estimated thermal terms, judges which minima off the path are so reached. But where such a minimum seemed deep enough to raise the barrier, and its way in lay within about 30 kJ/mol of that top, ωB97M-V at 25 °C settles it for all methods. Every method's barrier is along the path that is lowest by ωB97M-V, which needn't be its own lowest. Rates are Eyring's, with no tunnelling or recrossing. The continuum is that of pure water at 25 °C at every temperature, which is a rough stand-in for a hot or concentrated bath, and its own entropy is counted in the energy. Bringing molecules together costs a gas's entropy here, so a barrier from the separate reactants probably grows too fast with temperature, by roughly 15 kJ/mol in 100 K, and these rates give no reliable activation energy."}, "known_errors": "These calculations missed their check against measurements, in every method. On 31 measured rates of molecules in water, ωB97M-V's barriers are 13 kJ/mol (17%) off on average, which is over a hundredfold in rate. It orders 49 of 53 clearly different pairs of molecules' rates rightly, but its differences are about as far off as the measured ones are large. Against 19 etch rates of Si, Ge and their compounds, each taken as one site's barrier, it's 27 kJ/mol (30%) off, and orders only 16 of 21 clear pairs rightly, so it doesn't predict selectivities. Its 22 activation energies are 30 kJ/mol (51%) too low on average. No molecule tested an oxidation, fluoride's attack on Si, or any bond of Si or Ge but Si–O, and nothing tested HfO₂, ZrO₂, a low-k film or any III–V compound but AlN. For metals, ωB97M-V's barriers are 15 kJ/mol (29%) too low on average for eight exchanges on dissolved Al and Ga. Against nine etch rates of metals' oxides they are 44 (54%) too low, and order only 8 of 14 clear pairs rightly. In our own tests, three new searches in place of the one, with an earlier and less thorough way of following them up, moved 102 barriers by 4 kJ/mol (6%) on average, 13 of them by over 10, and by at most 26. Converging and vibrating the structures again in a triple-zeta basis on every atom moved 21 smaller cases' barriers by 1.2 kJ/mol (1.4%) on average, and by at most 4. The forces leave out the grid's response. Adding it, on a finer grid, moved 34 structures' free energies by 0.3 kJ/mol on average (0.4% of a typical barrier), and by at most 3.", "separate_reactants": {"about": "The zero of every level is the cluster alone at 1 mol/L, and the etchant together with its waters at 1 mol/L, each in the continuum. Its metal has taken up no more water there, so the other levels include any that it then binds. The etchant's waters are arranged as in a further search, for forms with fewer hydrogen bonds, whose softer vibrations lower the free energy. ", "cluster": {"centre": "Ta6", "centre's_charge": 2.02, "centre's_neighbours": [{"atoms": "Ta6–O5", "group": "O(Ta), which leaves", "length_ang": 1.925, "bond_order": 0.86, "charge": -0.82, "hydrogen_bonds_accepted": 0}, {"atoms": "Ta6–O7", "group": "O", "length_ang": 1.758, "bond_order": 1.72, "charge": -0.82, "hydrogen_bonds_accepted": 0, "angle_from_the_leaving_atom": 108}, {"atoms": "Ta6–O8", "group": "OH", "length_ang": 1.923, "bond_order": 0.92, "charge": -0.82, "hydrogen_bonds_accepted": 0, "angle_from_the_leaving_atom": 110}, {"atoms": "Ta6–O9", "group": "OH", "length_ang": 1.923, "bond_order": 0.91, "charge": -0.82, "hydrogen_bonds_accepted": 0, "angle_from_the_leaving_atom": 110}], "highest_filled_eV": -11.182, "lowest_empty_eV": 0.544}, "etchant_with_its_waters": {"molecules": "HF₂⁻ + 4 H₂O", "highest_filled_eV": -11.241, "imaginary_modes_counted_as_real_per_cm": ["29i", "7i"]}}, "mechanism": "binding first: the metal takes a new group, beside its waters or in place of one, and the bond breaks afterwards", "lowest_path_found": [{"point": "the reactants' complex", "molecules": "Ta₂H₁₃O₁₁⁺ + 2 F⁻", "free_energy_at_25_C_kJ_per_mol": {"ωB97M-V": -88.1, "PBE0-D3(BJ)": -69.9, "r²SCAN-D4": -97.9, "LC-ωPBE-D3(BJ)": -92.9, "ωB97M-V in C-PCM": -149.7}, "energy_without_thermal_terms_by_ωB97M-V_kJ_per_mol": -174.2, "centre": "Ta6", "centre's_charge": 1.97, "centre's_neighbours": [{"atoms": "Ta6–O5", "group": "O(Ta), which leaves", "length_ang": 1.923, "bond_order": 0.89, "charge": -0.81, "hydrogen_bonds_accepted": 0}, {"atoms": "Ta6–O7", "group": "OH", "length_ang": 1.879, "bond_order": 1.11, "charge": -0.78, "hydrogen_bonds_accepted": 0, "angle_from_the_leaving_atom": 97}, {"atoms": "Ta6–O8", "group": "OH", "length_ang": 1.944, "bond_order": 0.88, "charge": -0.82, "hydrogen_bonds_accepted": 0, "angle_from_the_leaving_atom": 100}, {"atoms": "Ta6–O9", "group": "OH₂", "length_ang": 2.229, "bond_order": 0.34, "charge": -0.75, "hydrogen_bonds_accepted": 0, "angle_from_the_leaving_atom": 82}, {"atoms": "Ta6–O12", "group": "OH₂", "length_ang": 2.205, "bond_order": 0.37, "charge": -0.72, "hydrogen_bonds_accepted": 0, "angle_from_the_leaving_atom": 79}, {"atoms": "Ta6–O15", "group": "OH", "length_ang": 1.958, "bond_order": 0.84, "charge": -0.83, "hydrogen_bonds_accepted": 0, "angle_from_the_leaving_atom": 157}]}, {"point": "saddle 1", "what": "Between the two ends of its descents, Ta6–F10 forms.", "unstable_mode_per_cm": "69i", "that_mode_mostly_changes": ["Ta6–F10"], "free_energy_at_25_C_kJ_per_mol": {"ωB97M-V": -54.9, "PBE0-D3(BJ)": -42.6, "r²SCAN-D4": -66.5, "LC-ωPBE-D3(BJ)": -56.4, "ωB97M-V in C-PCM": -102.9}, "energy_without_thermal_terms_by_ωB97M-V_kJ_per_mol": -149.8, "centre": "Ta6", "centre's_charge": 1.94, "centre's_neighbours": [{"atoms": "Ta6–O5", "group": "O(Ta), which leaves", "length_ang": 1.968, "bond_order": 0.74, "charge": -0.81, "hydrogen_bonds_accepted": 0}, {"atoms": "Ta6–O7", "group": "O", "length_ang": 1.769, "bond_order": 1.69, "charge": -0.82, "hydrogen_bonds_accepted": 0, "angle_from_the_leaving_atom": 109}, {"atoms": "Ta6–O8", "group": "OH", "length_ang": 1.951, "bond_order": 0.86, "charge": -0.86, "hydrogen_bonds_accepted": 0, "angle_from_the_leaving_atom": 144}, {"atoms": "Ta6–O9", "group": "OH₂", "length_ang": 2.144, "bond_order": 0.44, "charge": -0.75, "hydrogen_bonds_accepted": 0, "angle_from_the_leaving_atom": 83}, {"atoms": "Ta6–F10", "group": "F", "length_ang": 3.202, "bond_order": 0.03, "charge": -0.69, "hydrogen_bonds_accepted": 3, "angle_from_the_leaving_atom": 88}, {"atoms": "Ta6–O15", "group": "OH", "length_ang": 2.013, "bond_order": 0.68, "charge": -0.84, "hydrogen_bonds_accepted": 1, "angle_from_the_leaving_atom": 84}]}, {"point": "intermediate 1", "what": "an intermediate with the bond whole, and a new group other than water on the metal", "molecules": "Ta₂H₁₁O₁₀F + F⁻ + H₂O", "free_energy_at_25_C_kJ_per_mol": {"ωB97M-V": -124.8, "PBE0-D3(BJ)": -99.5, "r²SCAN-D4": -130.1, "LC-ωPBE-D3(BJ)": -125.5, "ωB97M-V in C-PCM": -189.1}, "energy_without_thermal_terms_by_ωB97M-V_kJ_per_mol": -219.4, "centre": "Ta6", "centre's_charge": 2.01, "centre's_neighbours": [{"atoms": "Ta6–O5", "group": "O(Ta), which leaves", "length_ang": 1.939, "bond_order": 0.85, "charge": -0.81, "hydrogen_bonds_accepted": 0}, {"atoms": "Ta6–O7", "group": "OH", "length_ang": 1.964, "bond_order": 0.84, "charge": -0.84, "hydrogen_bonds_accepted": 0, "angle_from_the_leaving_atom": 92}, {"atoms": "Ta6–O8", "group": "OH", "length_ang": 2.041, "bond_order": 0.64, "charge": -0.86, "hydrogen_bonds_accepted": 1, "angle_from_the_leaving_atom": 92}, {"atoms": "Ta6–O9", "group": "OH", "length_ang": 2.027, "bond_order": 0.67, "charge": -0.84, "hydrogen_bonds_accepted": 1, "angle_from_the_leaving_atom": 86}, {"atoms": "Ta6–F11", "group": "F", "length_ang": 1.99, "bond_order": 0.58, "charge": -0.61, "hydrogen_bonds_accepted": 0, "angle_from_the_leaving_atom": 170}, {"atoms": "Ta6–O15", "group": "OH", "length_ang": 1.978, "bond_order": 0.81, "charge": -0.86, "hydrogen_bonds_accepted": 0, "angle_from_the_leaving_atom": 98}]}, {"point": "held point 1", "what": "No lower saddle was found for this part, in which Ta6–F10 forms and H24 moves from F10 to O13. In its place this is the structure relaxed with Ta6–F10 held apart, from which DFT falls to the bonded side when it's let go.", "force_left_on_that_bond_eV_per_ang": 0.01, "free_energy_at_25_C_kJ_per_mol": {"ωB97M-V": -97.8, "PBE0-D3(BJ)": -80.8, "r²SCAN-D4": -100.5, "LC-ωPBE-D3(BJ)": -98.0, "ωB97M-V in C-PCM": -161.8}, "energy_without_thermal_terms_by_ωB97M-V_kJ_per_mol": -178.0, "centre": "Ta6", "centre's_charge": 1.99, "centre's_neighbours": [{"atoms": "Ta6–O5", "group": "O(Ta), which leaves", "length_ang": 1.927, "bond_order": 0.84, "charge": -0.81, "hydrogen_bonds_accepted": 0}, {"atoms": "Ta6–O7", "group": "OH", "length_ang": 2.019, "bond_order": 0.66, "charge": -0.86, "hydrogen_bonds_accepted": 1, "angle_from_the_leaving_atom": 85}, {"atoms": "Ta6–O8", "group": "O", "length_ang": 1.785, "bond_order": 1.55, "charge": -0.84, "hydrogen_bonds_accepted": 1, "angle_from_the_leaving_atom": 103}, {"atoms": "Ta6–O9", "group": "OH", "length_ang": 2.002, "bond_order": 0.7, "charge": -0.86, "hydrogen_bonds_accepted": 1, "angle_from_the_leaving_atom": 87}, {"atoms": "Ta6–F10", "group": "FH", "length_ang": 3.65, "bond_order": 0, "charge": -0.63, "hydrogen_bonds_accepted": 0, "angle_from_the_leaving_atom": 69}, {"atoms": "Ta6–F11", "group": "F", "length_ang": 1.976, "bond_order": 0.61, "charge": -0.59, "hydrogen_bonds_accepted": 0, "angle_from_the_leaving_atom": 154}]}, {"point": "intermediate 2", "what": "an intermediate with the bond whole, and a new group other than water on the metal", "molecules": "Ta₂H₉O₉F₂⁻ + 2 H₂O", "free_energy_at_25_C_kJ_per_mol": {"ωB97M-V": -153.3, "PBE0-D3(BJ)": -123.7, "r²SCAN-D4": -151.6, "LC-ωPBE-D3(BJ)": -149.0, "ωB97M-V in C-PCM": -215.3}, "energy_without_thermal_terms_by_ωB97M-V_kJ_per_mol": -253.3, "centre": "Ta6", "centre's_charge": 2.04, "centre's_neighbours": [{"atoms": "Ta6–O5", "group": "O(Ta), which leaves", "length_ang": 1.884, "bond_order": 1.01, "charge": -0.8, "hydrogen_bonds_accepted": 0}, {"atoms": "Ta6–O7", "group": "OH", "length_ang": 1.983, "bond_order": 0.77, "charge": -0.83, "hydrogen_bonds_accepted": 1, "angle_from_the_leaving_atom": 93}, {"atoms": "Ta6–O8", "group": "OH", "length_ang": 2.005, "bond_order": 0.72, "charge": -0.86, "hydrogen_bonds_accepted": 1, "angle_from_the_leaving_atom": 95}, {"atoms": "Ta6–O9", "group": "OH", "length_ang": 2.022, "bond_order": 0.68, "charge": -0.85, "hydrogen_bonds_accepted": 1, "angle_from_the_leaving_atom": 86}, {"atoms": "Ta6–F10", "group": "F", "length_ang": 1.981, "bond_order": 0.6, "charge": -0.6, "hydrogen_bonds_accepted": 0, "angle_from_the_leaving_atom": 96}, {"atoms": "Ta6–F11", "group": "F", "length_ang": 1.996, "bond_order": 0.57, "charge": -0.61, "hydrogen_bonds_accepted": 0, "angle_from_the_leaving_atom": 172}]}, {"point": "saddle 2", "what": "Between the two ends of its descents, H18 moves from O9 to O13 and H19 moves from O13 to O5.", "unstable_mode_per_cm": "692i", "that_mode_mostly_changes": ["O5–H19", "O13–H19"], "free_energy_at_25_C_kJ_per_mol": {"ωB97M-V": -105.2, "PBE0-D3(BJ)": -80.8, "r²SCAN-D4": -113.3, "LC-ωPBE-D3(BJ)": -104.2, "ωB97M-V in C-PCM": -160.6}, "energy_without_thermal_terms_by_ωB97M-V_kJ_per_mol": -199.1, "centre": "Ta6", "centre's_charge": 1.96, "centre's_neighbours": [{"atoms": "Ta6–O5", "group": "O(Ta), which leaves", "length_ang": 2.007, "bond_order": 0.67, "charge": -0.85, "hydrogen_bonds_accepted": 1}, {"atoms": "Ta6–O7", "group": "OH", "length_ang": 1.997, "bond_order": 0.73, "charge": -0.83, "hydrogen_bonds_accepted": 1, "angle_from_the_leaving_atom": 93}, {"atoms": "Ta6–O8", "group": "O", "length_ang": 1.773, "bond_order": 1.68, "charge": -0.82, "hydrogen_bonds_accepted": 0, "angle_from_the_leaving_atom": 99}, {"atoms": "Ta6–F10", "group": "F", "length_ang": 1.979, "bond_order": 0.6, "charge": -0.6, "hydrogen_bonds_accepted": 0, "angle_from_the_leaving_atom": 160}, {"atoms": "Ta6–F11", "group": "F", "length_ang": 2.006, "bond_order": 0.54, "charge": -0.59, "hydrogen_bonds_accepted": 1, "angle_from_the_leaving_atom": 86}, {"atoms": "Ta6–O15", "group": "OH₂", "length_ang": 2.382, "bond_order": 0.22, "charge": -0.76, "hydrogen_bonds_accepted": 0, "angle_from_the_leaving_atom": 83}], "other_changing_bonds": [{"atoms": "O5–H19", "length_ang": 1.272, "bond_order": 0.35}, {"atoms": "O9–H18", "length_ang": 1.709, "bond_order": 0.12}, {"atoms": "O13–H19", "length_ang": 1.162, "bond_order": 0.47}]}, {"point": "intermediate 3", "what": "an intermediate with the bond whole, and a new group other than water on the metal", "molecules": "Ta₂H₉O₉F₂⁻ + 2 H₂O", "free_energy_at_25_C_kJ_per_mol": {"ωB97M-V": -133.3, "PBE0-D3(BJ)": -99.0, "r²SCAN-D4": -132.2, "LC-ωPBE-D3(BJ)": -129.2, "ωB97M-V in C-PCM": -198.0}, "energy_without_thermal_terms_by_ωB97M-V_kJ_per_mol": -226.0, "centre": "Ta6", "centre's_charge": 2.05, "centre's_neighbours": [{"atoms": "Ta6–O5", "group": "OH(Ta), which leaves", "length_ang": 2.099, "bond_order": 0.51, "charge": -0.83, "hydrogen_bonds_accepted": 0}, {"atoms": "Ta6–O7", "group": "OH", "length_ang": 1.949, "bond_order": 0.88, "charge": -0.82, "hydrogen_bonds_accepted": 0, "angle_from_the_leaving_atom": 171}, {"atoms": "Ta6–O8", "group": "OH", "length_ang": 1.943, "bond_order": 0.89, "charge": -0.82, "hydrogen_bonds_accepted": 0, "angle_from_the_leaving_atom": 95}, {"atoms": "Ta6–F10", "group": "F", "length_ang": 2.011, "bond_order": 0.53, "charge": -0.59, "hydrogen_bonds_accepted": 1, "angle_from_the_leaving_atom": 84}, {"atoms": "Ta6–F11", "group": "F", "length_ang": 1.983, "bond_order": 0.59, "charge": -0.6, "hydrogen_bonds_accepted": 0, "angle_from_the_leaving_atom": 83}, {"atoms": "Ta6–O15", "group": "OH", "length_ang": 1.915, "bond_order": 0.97, "charge": -0.82, "hydrogen_bonds_accepted": 0, "angle_from_the_leaving_atom": 85}]}, {"point": "saddle 3", "what": "Between the two ends of its descents, Ta6–O5 breaks.", "unstable_mode_per_cm": "45i", "that_mode_mostly_changes": ["O5–Ta6"], "free_energy_at_25_C_kJ_per_mol": {"ωB97M-V": -93.2, "PBE0-D3(BJ)": -72.0, "r²SCAN-D4": -98.0, "LC-ωPBE-D3(BJ)": -90.9, "ωB97M-V in C-PCM": -144.6}, "energy_without_thermal_terms_by_ωB97M-V_kJ_per_mol": -189.0, "centre": "Ta6", "centre's_charge": 1.99, "centre's_neighbours": [{"atoms": "Ta6–O5", "group": "OH(Ta), which leaves", "length_ang": 3.217, "bond_order": 0.04, "charge": -0.79, "hydrogen_bonds_accepted": 0}, {"atoms": "Ta6–O7", "group": "OH", "length_ang": 2.019, "bond_order": 0.65, "charge": -0.85, "hydrogen_bonds_accepted": 1, "angle_from_the_leaving_atom": 74}, {"atoms": "Ta6–O8", "group": "O", "length_ang": 1.767, "bond_order": 1.68, "charge": -0.83, "hydrogen_bonds_accepted": 0, "angle_from_the_leaving_atom": 177}, {"atoms": "Ta6–O9", "group": "OH", "length_ang": 1.929, "bond_order": 0.92, "charge": -0.84, "hydrogen_bonds_accepted": 0, "angle_from_the_leaving_atom": 76}, {"atoms": "Ta6–F10", "group": "F", "length_ang": 2.01, "bond_order": 0.53, "charge": -0.59, "hydrogen_bonds_accepted": 1, "angle_from_the_leaving_atom": 82}, {"atoms": "Ta6–F11", "group": "F", "length_ang": 1.965, "bond_order": 0.62, "charge": -0.59, "hydrogen_bonds_accepted": 0, "angle_from_the_leaving_atom": 75}]}, {"point": "the products' complex", "molecules": "TaH₇O₆ + TaH₄O₄F₂⁻ + H₂O", "free_energy_at_25_C_kJ_per_mol": {"ωB97M-V": -124.9, "PBE0-D3(BJ)": -95.4, "r²SCAN-D4": -126.2, "LC-ωPBE-D3(BJ)": -124.3, "ωB97M-V in C-PCM": -194.3}, "energy_without_thermal_terms_by_ωB97M-V_kJ_per_mol": -211.5, "centre": "Ta6", "centre's_charge": 2.04, "centre's_neighbours": [{"atoms": "Ta6–O5", "group": "OH₂(Ta), which leaves", "length_ang": 4.063, "bond_order": 0, "charge": -0.74, "hydrogen_bonds_accepted": 0}, {"atoms": "Ta6–O7", "group": "OH", "length_ang": 2.03, "bond_order": 0.65, "charge": -0.85, "hydrogen_bonds_accepted": 1}, {"atoms": "Ta6–O8", "group": "OH", "length_ang": 1.972, "bond_order": 0.81, "charge": -0.86, "hydrogen_bonds_accepted": 0}, {"atoms": "Ta6–O9", "group": "OH", "length_ang": 2.003, "bond_order": 0.71, "charge": -0.83, "hydrogen_bonds_accepted": 1}, {"atoms": "Ta6–F10", "group": "F", "length_ang": 1.981, "bond_order": 0.6, "charge": -0.6, "hydrogen_bonds_accepted": 0}, {"atoms": "Ta6–F11", "group": "F", "length_ang": 1.993, "bond_order": 0.57, "charge": -0.61, "hydrogen_bonds_accepted": 0}, {"atoms": "Ta6–O15", "group": "OH", "length_ang": 1.891, "bond_order": 1.04, "charge": -0.79, "hydrogen_bonds_accepted": 0}]}], "barrier": {"at_25_C_kJ_per_mol": {"ωB97M-V": 60.0, "PBE0-D3(BJ)": 51.6, "r²SCAN-D4": 53.5, "LC-ωPBE-D3(BJ)": 58.1, "ωB97M-V in C-PCM": 70.6}, "range_over_the_methods_kJ_per_mol": 19.0, "that_range_as_percent_of_ωB97M-V's_barrier": 32, "by_ωB97M-V_it_runs": "from intermediate 2 to saddle 3", "its_parts_by_ωB97M-V_kJ_per_mol": {"energy_in_a_vacuum": 109.1, "the_continuum": -44.9, "zero_point_energy": -4.6, "thermal_enthalpy": -1.6, "minus_T_times_entropy": 2.1}, "the_same_rise_by_the_structures'_B3LYP-D4_kJ_per_mol": 52.5}, "rates": [{"celsius": 25, "barrier_by_ωB97M-V_kJ_per_mol": 60.0, "log10_of_the_rate_per_second_with_1_mol_per_L_of_etchant": {"ωB97M-V": 2.3, "PBE0-D3(BJ)": 3.7, "r²SCAN-D4": 3.4, "LC-ωPBE-D3(BJ)": 2.6, "ωB97M-V in C-PCM": 0.4}}, {"celsius": 80, "barrier_by_ωB97M-V_kJ_per_mol": 60.6, "log10_of_the_rate_per_second_with_1_mol_per_L_of_etchant": {"ωB97M-V": 3.9, "PBE0-D3(BJ)": 5.1, "r²SCAN-D4": 4.9, "LC-ωPBE-D3(BJ)": 4.2, "ωB97M-V in C-PCM": 2.3}}], "another_path": {"mechanism": "binding first: the metal takes a new group, beside its waters or in place of one, and the bond breaks afterwards", "points": ["the reactants' complex", "saddle 1", "intermediate 1", "held point 1", "intermediate 2", {"point": "saddle 4", "what": "Between the two ends of its descents, Ta6–O5 breaks.", "unstable_mode_per_cm": "56i", "that_mode_mostly_changes": ["O5–Ta6"], "free_energy_at_25_C_kJ_per_mol": {"ωB97M-V": -86.5, "PBE0-D3(BJ)": -61.9, "r²SCAN-D4": -87.3, "LC-ωPBE-D3(BJ)": -79.0, "ωB97M-V in C-PCM": -130.9}, "energy_without_thermal_terms_by_ωB97M-V_kJ_per_mol": -187.3, "centre": "Ta6", "centre's_charge": 1.99, "centre's_neighbours": [{"atoms": "Ta6–O5", "group": "O(Ta), which leaves", "length_ang": 3.042, "bond_order": 0.06, "charge": -0.79, "hydrogen_bonds_accepted": 2}, {"atoms": "Ta6–O7", "group": "O", "length_ang": 1.76, "bond_order": 1.73, "charge": -0.8, "hydrogen_bonds_accepted": 0, "angle_from_the_leaving_atom": 168}, {"atoms": "Ta6–O8", "group": "OH", "length_ang": 1.963, "bond_order": 0.83, "charge": -0.86, "hydrogen_bonds_accepted": 0, "angle_from_the_leaving_atom": 63}, {"atoms": "Ta6–F10", "group": "F", "length_ang": 1.989, "bond_order": 0.57, "charge": -0.58, "hydrogen_bonds_accepted": 1, "angle_from_the_leaving_atom": 79}, {"atoms": "Ta6–F11", "group": "F", "length_ang": 1.982, "bond_order": 0.58, "charge": -0.58, "hydrogen_bonds_accepted": 1, "angle_from_the_leaving_atom": 85}, {"atoms": "Ta6–O15", "group": "OH", "length_ang": 2.016, "bond_order": 0.67, "charge": -0.85, "hydrogen_bonds_accepted": 1, "angle_from_the_leaving_atom": 82}]}, "the products' complex"], "barrier_at_25_C_kJ_per_mol": {"ωB97M-V": 66.7, "PBE0-D3(BJ)": 61.8, "r²SCAN-D4": 64.3, "LC-ωPBE-D3(BJ)": 70.0, "ωB97M-V in C-PCM": 84.4}}, "net_reaction": {"about": "That bond's reaction with the neutral reagent, between separate molecules in the continuum with no explicit water, each at 1 mol/L but for water, which is pure. Against eight measured equilibria, ωB97M-V's net reactions are 28 kJ/mol (109%) too favourable for the four in which HF replaces a borate's OH, and 6 (47%) off on average for the rest. Against the NBS tables (Wagman et al., J. Phys. Chem. Ref. Data 11, Suppl. 2, 1982), ωB97M-V in SMD hydrates a lone HF 14 kJ/mol (43%) too weakly, and a water 4 kJ/mol (16%) too strongly, which by itself makes the side with HF too high.", "smiles": "F + [O]=[Ta]([OH])([OH])[O][Ta](=[O])([OH])[OH] >> [O]=[Ta]([OH])([OH])[F] + [O]=[Ta]([OH])([OH])[OH]", "free_energy_at_25_C_kJ_per_mol": {"ωB97M-V": -27.2, "PBE0-D3(BJ)": -24.6, "r²SCAN-D4": -29.8, "LC-ωPBE-D3(BJ)": -27.6, "CCSD(T)": -17.4, "ωB97M-V in C-PCM": -20.1}, "energy_without_thermal_terms_by_ωB97M-V_kJ_per_mol": -15.5}, "other_saddles_or_held_points": {"about": "These are the structures' own B3LYP-D4 energies, with no thermal terms, above the reactants' complex. None is on the paths above.", "list": [{"between": ["the products' complex", "an intermediate with the bond whole, and a new group other than water on the metal"], "is_a_saddle": true, "energy_kJ_per_mol": -8.7, "changing_bonds_ang": ["O–Ta 3.49"]}, {"between": ["intermediate 3", "an intermediate with the bond whole, and a new group other than water on the metal"], "is_a_saddle": true, "energy_kJ_per_mol": 4.3, "changing_bonds_ang": ["O–H 1.78", "O–H 1.27", "O–H 1.17"]}]}, "starts_in_the_search": 9272, "series": ["MO(OH)₂–OMO(OH)₂, in which what changes is the element M", "TaO(OH)₂–OTaO(OH)₂ with each etchant"], "structures_ang": {"the separate cluster": ["O -0.142 1.440 -2.378", "Ta -0.532 1.682 -0.681", "O -2.404 2.093 -0.513", "O 0.510 3.146 0.005", "O -0.118 0.062 0.274", "Ta 0.558 -1.716 0.570", "O 1.246 -2.305 -0.937", "O -0.866 -2.887 1.118", "O 1.922 -1.690 1.924", "H -3.028 2.115 -1.255", "H 1.171 3.635 -0.509", "H -1.169 -3.655 0.610", "H 2.852 -1.922 1.772"], "the reactants' complex": ["O -1.683 1.273 -0.446", "Ta -0.544 1.335 1.260", "O -1.994 2.444 2.008", "O 0.641 2.721 0.765", "O 0.452 -0.084 0.353", "Ta 0.951 -1.411 -0.946", "O 0.271 -2.892 -0.011", "O 2.802 -1.701 -0.428", "O 1.672 0.392 -2.040", "F 2.431 2.427 -0.925", "F -0.966 -2.699 2.096", "O -1.016 -0.794 -1.729", "O -1.856 -0.404 1.888", "O 0.250 1.072 3.039", "O 1.064 -2.237 -2.717", "H -2.867 2.599 1.624", "H -1.380 0.064 -1.288", "H 3.512 -1.116 -0.733", "H 2.012 1.260 -1.569", "H 1.403 2.634 0.082", "H -1.161 -0.739 -2.686", "H 2.201 0.254 -2.839", "H -0.241 -2.854 0.892", "H -1.478 -1.358 1.993", "H -2.416 -0.233 2.660", "H 0.659 -1.968 -3.553", "H -0.112 0.462 3.697", "H -2.607 1.555 -0.446"], "saddle 1": ["O -1.297 0.188 -1.096", "Ta -1.394 -1.620 0.172", "O -2.747 -2.126 -1.129", "O -2.471 -0.705 1.428", "O 0.270 -0.980 0.841", "Ta 1.923 0.075 0.677", "O 3.064 -0.461 1.918", "O 2.752 1.595 -0.221", "O 0.784 1.536 1.756", "F 0.494 1.789 -1.620", "F -1.307 0.940 2.885", "O 0.018 3.561 0.214", "O 0.035 -2.386 -1.431", "O -1.345 -3.378 0.991", "O 2.273 -1.125 -0.900", "H -2.780 -2.114 -2.096", "H 0.172 2.978 -0.581", "H 2.132 1.917 -0.915", "H -0.256 -2.324 -2.354", "H -1.971 0.292 -1.783", "H 0.644 4.294 0.122", "H 0.558 2.373 1.253", "H -2.035 -0.018 2.059", "H 0.936 -1.940 -1.368", "H -0.093 1.255 2.250", "H 2.963 -0.890 -1.536", "H -0.800 -3.565 1.771", "H -0.522 0.840 -1.307"], "intermediate 1": ["O 2.840 1.308 1.358", "Ta 1.399 0.041 1.157", "O -0.285 -1.360 0.891", "O 2.519 -1.534 1.056", "O 0.075 1.351 0.598", "Ta -1.496 1.801 -0.446", "O -0.888 3.653 -0.682", "O -2.315 -0.045 -0.148", "O -0.518 0.957 -2.007", "F 2.431 -2.468 -1.423", "F -2.919 2.167 -1.788", "O 1.589 -0.155 -0.993", "O 0.262 -3.530 -0.532", "O 0.971 -0.049 3.042", "O -2.660 2.397 1.039", "H -0.111 -2.199 0.366", "H 2.647 -2.043 0.218", "H -3.133 -0.162 0.354", "H -0.986 0.639 -2.792", "H -1.426 4.397 -0.989", "H 0.803 0.188 -1.523", "H 1.896 -1.066 -1.322", "H 1.100 -3.194 -0.964", "H -0.374 -3.649 -1.253", "H -1.118 -0.942 0.511", "H 0.271 -0.597 3.428", "H 2.717 2.269 1.345", "H -3.293 1.828 1.499"], "held point 1": ["O 0.761 -2.080 1.597", "Ta 1.402 -0.374 0.928", "O 2.703 -0.184 2.360", "O 2.582 -0.972 -0.461", "O -0.104 -0.157 -0.256", "Ta -1.820 0.381 -0.948", "O -2.038 1.338 0.816", "O -2.783 -1.119 -0.864", "O -0.952 0.467 -2.751", "F 0.521 3.180 -0.872", "F -3.125 1.696 -1.637", "O -1.602 -3.086 0.670", "O 1.667 1.667 0.572", "O -0.101 0.543 2.424", "O 1.580 -0.611 -2.966", "H 2.910 0.463 3.047", "H 2.274 -0.867 -1.403", "H -1.441 0.730 -3.544", "H -0.447 -0.103 3.061", "H -2.810 1.886 1.016", "H -2.053 -2.391 0.128", "H 2.109 0.013 -3.484", "H 2.306 2.138 1.126", "H 1.013 2.514 -0.239", "H -2.230 -3.297 1.377", "H -0.900 0.897 1.926", "H 0.679 -0.203 -2.914", "H -0.099 -2.468 1.292"], "intermediate 2": ["O -2.265 1.813 0.116", "Ta -0.560 1.859 -0.400", "O 0.129 3.034 1.011", "O -0.650 3.173 -1.873", "O 0.068 0.174 0.422", "Ta 1.110 -1.188 1.201", "O 0.580 -2.508 -0.181", "O -0.361 -1.865 2.384", "O 2.670 -0.374 0.207", "F 1.649 -0.149 2.799", "F 2.415 -2.558 1.838", "O -1.817 -1.833 -1.292", "O 1.737 1.767 -1.081", "O -0.808 0.429 -2.097", "O -2.790 -0.850 1.155", "H 1.069 3.272 0.998", "H 0.064 3.282 -2.518", "H 3.590 -0.614 0.385", "H -1.229 -0.461 -1.840", "H 0.822 -3.443 -0.115", "H -2.291 -1.544 -0.476", "H -0.382 -1.629 3.322", "H 2.199 0.983 -0.663", "H 1.915 1.716 -2.032", "H -0.970 -2.202 -0.939", "H -1.300 0.776 -2.857", "H -2.616 0.082 0.899", "H -1.979 -1.141 1.627"], "saddle 2": ["O -2.079 -0.616 -0.438", "Ta -0.458 -1.134 -1.540", "O -1.673 -2.235 -2.623", "O -0.521 0.329 -2.843", "O 0.556 0.212 -0.348", "Ta 0.578 2.128 0.251", "O 0.104 1.665 2.134", "O 2.321 2.307 0.517", "O -0.061 -2.522 -0.061", "F 0.005 4.003 0.520", "F 0.438 2.601 -1.693", "O 1.542 -0.277 3.337", "O 1.987 -1.253 0.944", "O 1.125 -1.958 -2.358", "O -1.788 1.932 0.052", "H -2.637 -2.147 -2.616", "H -0.157 1.206 -2.611", "H 1.339 -1.999 0.767", "H 1.387 -0.464 0.338", "H -0.836 1.560 2.350", "H 1.022 0.493 2.980", "H -2.037 0.977 -0.139", "H 1.880 -0.973 1.908", "H 2.326 0.112 3.755", "H -2.928 -1.071 -0.522", "H 1.513 -2.788 -2.045", "H -0.743 -2.554 0.627", "H -2.205 2.467 -0.640"], "intermediate 3": ["O -2.485 -0.167 -0.666", "Ta -0.839 -1.313 -0.893", "O -1.898 -2.779 -1.642", "O -0.474 -0.502 -2.624", "O 0.326 0.378 -0.186", "Ta 0.367 2.451 -0.514", "O 0.502 4.304 -1.104", "O 0.309 2.922 1.371", "O -1.084 -1.711 1.082", "F 0.707 1.947 -2.431", "F 2.322 2.191 -0.307", "O 1.101 -2.843 2.069", "O 2.240 -0.417 1.566", "O 0.725 -2.466 -0.769", "O -1.532 2.299 -0.706", "H -2.811 -2.625 -1.929", "H -0.026 0.361 -2.727", "H 0.196 -2.481 1.861", "H 1.032 0.089 0.455", "H 0.607 4.594 -2.022", "H 1.084 -2.875 0.037", "H 1.015 -3.369 2.877", "H 1.926 -1.295 1.893", "H 1.089 3.092 1.920", "H -3.086 -0.299 0.081", "H 2.236 0.162 2.343", "H -1.534 -1.070 1.650", "H -2.013 1.424 -0.685"], "saddle 3": ["O 0.968 1.115 1.998", "Ta -0.669 1.498 0.873", "O 0.808 1.282 -0.843", "O -0.051 3.361 0.885", "O -0.881 -0.401 0.759", "Ta -1.140 -1.926 -2.062", "O 0.660 -1.011 -2.071", "O -1.321 -2.689 -3.645", "O -1.986 -0.218 -2.359", "F -0.128 -3.346 -1.064", "F -2.648 -2.594 -0.995", "O -1.890 1.882 -0.647", "O 0.594 -2.540 1.434", "O -1.980 1.716 2.288", "O 2.727 -0.809 1.286", "H 1.733 1.422 -0.587", "H 0.802 3.761 1.099", "H 0.778 0.389 -1.321", "H -1.991 0.535 -1.715", "H 1.431 -1.555 -1.854", "H 1.489 1.871 2.303", "H 2.109 -0.067 1.523", "H 1.449 -2.052 1.353", "H 0.464 -2.983 0.572", "H -1.741 2.625 -1.251", "H -2.180 2.595 2.643", "H -0.367 -1.207 1.038", "H 2.960 -0.652 0.358"], "the products' complex": ["O 0.027 -1.885 -0.404", "Ta -1.659 -0.933 -0.992", "O -2.120 -2.030 -2.523", "O -2.424 -2.174 0.427", "O -1.253 0.400 0.776", "Ta 2.584 1.442 -0.062", "O 1.787 1.429 -1.930", "O 3.620 1.616 1.606", "O 0.870 1.956 0.839", "F 4.338 1.156 -0.936", "F 2.787 3.393 -0.415", "O -3.358 0.050 -1.012", "O -1.449 -1.388 2.829", "O -0.569 0.280 -1.958", "O 2.090 -0.374 0.118", "H -2.731 -2.779 -2.451", "H -3.387 -2.111 0.528", "H 4.547 1.889 1.657", "H 0.654 2.892 0.963", "H -1.803 -1.872 2.039", "H -3.715 0.543 -0.260", "H -0.068 -2.559 0.284", "H -0.603 -1.815 3.031", "H -0.444 0.996 0.769", "H -1.234 -0.097 1.631", "H 0.320 0.743 -1.980", "H 1.316 -0.984 -0.089", "H 1.875 2.216 -2.486"], "saddle 4": ["O -0.053 0.312 2.659", "Ta -1.128 0.418 1.000", "O -2.312 1.848 1.646", "O 0.032 -1.424 0.543", "O -0.101 1.410 -0.084", "Ta 0.387 0.485 -2.941", "O 0.540 0.295 -4.683", "O 0.266 2.420 -2.635", "O 2.628 1.227 0.229", "F -1.594 0.356 -2.817", "F 2.304 0.536 -2.442", "O 2.593 -1.262 1.344", "O -2.468 -1.078 2.298", "O -2.380 -0.409 -0.279", "O 0.402 -1.330 -2.062", "H -2.998 1.640 2.297", "H 0.161 -1.475 -0.454", "H 1.649 1.366 0.216", "H -2.071 -1.518 3.067", "H 2.715 -1.191 2.303", "H 0.064 -0.486 3.193", "H 0.954 -1.420 0.923", "H -2.929 -1.773 1.799", "H 0.115 2.590 -1.685", "H 2.699 -0.336 1.000", "H -2.208 -0.174 -1.213", "H 2.812 1.015 -0.705", "H -0.075 -2.041 -2.516"]}, "run_times": ["search by a learned potential (OrbMol-v2) plus a model of solvation (28 atoms): 589 s on 32 vCPUs (AMD EPYC).", "convergence of saddles, with the descents to their ends, by B3LYP-D4 in C-PCM water, in PySCF, 15 runs (28 atoms): 590 to 2,868 s each on 16 vCPUs (AMD EPYC, Intel Xeon).", "relaxation of the lowest candidates by B3LYP-D4 in C-PCM water, in PySCF, 9 runs (28 atoms): 327 to 1,558 s each on 16 vCPUs (AMD EPYC, Intel Xeon).", "search by a learned potential (OrbMol-v2) plus a model of solvation, 5 runs (13 to 28 atoms): 176 to 2,499 s each on 16 vCPUs (AMD EPYC, Intel Xeon).", "vibrations by B3LYP-D4 in C-PCM water, in PySCF, 13 runs (28 atoms): 893 to 1,573 s each on 32 vCPUs (AMD EPYC, Intel Xeon).", "def2-TZVPD single points in PySCF, in four functionals in SMD water, and in ωB97M-V also in C-PCM and a vacuum, 21 runs (28 atoms): 911 to 1,753 s each on 8 vCPUs (AMD EPYC, Intel Xeon).", "relaxation of the lowest candidates by B3LYP-D4 in C-PCM water, in PySCF (13 atoms): 449 s on 8 vCPUs (AMD EPYC).", "vibrations by B3LYP-D4 in C-PCM water, in PySCF (13 atoms): 232 s on 16 vCPUs (AMD EPYC).", "relaxation of the lowest candidates by B3LYP-D4 in C-PCM water, in PySCF, 5 runs (2 to 15 atoms): 12 to 178 s each on 4 vCPUs (AMD EPYC, Intel Xeon).", "vibrations by B3LYP-D4 in C-PCM water, in PySCF, 5 runs (2 to 15 atoms): 7 to 337 s each on 4 vCPUs (AMD EPYC, Intel Xeon).", "def2-TZVPD single points in PySCF, in four functionals in SMD water, and in ωB97M-V also in C-PCM and a vacuum, 6 runs (2 to 15 atoms): 11 to 359 s each on 4 vCPUs (AMD EPYC).", "search by a learned potential (OrbMol-v2) plus a model of solvation, 3 runs (2 to 8 atoms): 11 to 170 s each on 4 vCPUs (AMD EPYC)."]}